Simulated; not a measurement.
{"formula": "Mg5ZnGa", "space_group": "P4/mmm", "property": "optical response and colour of a metal", "method": {"name": "r²SCAN", "program": "dft", "known_error": "In our tests on 21 metals, its reflectance near 633 nm missed the measured one by 4 percentage points in the median, but by 19 to 28 in copper, TiN and AuAl₂, and in an earlier test by 38 in VN."}, "notes": ["The spectrum is that of independent particles, without local fields or spin–orbit coupling. The free electrons' damping isn't calculated, but taken as 0.1 eV. The transitions between bands are smeared by 0.1 eV, and their lifetimes, which would smooth peaks and dips, are left out.", "A reflectance is a flat surface's at normal incidence, and the colour is that of its mirror reflection in daylight. They and ε are means over polarisations. The film is free-standing and has that mean ε, and the sunlight is AM1.5G. The sphere is far smaller than the wavelength, and a value for a range is a mean over photon energy. The dip is the lowest clear local minimum from 390 to 750 nm, and its place is only rough.", "The lowest plasmon is taken as the first energy at which ε₁ rises through zero with an ε₂ under 2, or under 5 if that zero is sharp. The strongest peak of energy loss can lie far higher. Over 8 eV ε₁ often grazes zero, so the plasmon can be many eV wide, and another zero could have counted. Its energy hasn't been tested against measurement."], "values": {"unscreened_plasma_energy_of_free_electrons_eV": 7.28, "least_unscreened_plasma_energy_over_polarisations_eV": 7.11, "polarisation_of_plasmon_and_onset": "none, as they are those of the mean ε", "lowest_plasmon_eV": 11.69, "interband_onset_eV": null, "reflectance_percent": {"450 nm": 80, "550 nm": 79, "633 nm": 82, "650 nm": 82}, "permittivity_at_633_nm": {"ε1": -27, "ε2": 19}, "dip_in_reflectance": {"wavelength_nm": 520, "reflectance_percent": 77}, "interband_ε2": {"0.5 eV": 76, "0.75 eV": 39, "1 eV": 26, "1.25 eV": 36, "1.5 eV": 34, "2 eV": 17, "3 eV": 7.1, "5 eV": 1.2}, "plasmonic_quality_−ε1/ε2_at_633_nm": 1.4, "colour_CIELAB": {"L*": 91, "a*": 2, "b*": 0, "C*": 2}, "sunlight_absorbed_by_an_opaque_piece_percent": 19, "daylight_through_a_10_nm_film_percent": 20, "width_of_hyperbolic_range_eV": 0.0, "absorption_of_a_small_sphere_in_water_um2_per_um3": {"400 to 700 nm": 8.7, "700 to 1350 nm": 2.6}, "mean_interband_ε2_from_800_to_2500_nm": 39}, "structure": {"cell": {"a": 4.466, "c": 7.365}, "sites": [["Mg", "1a", 0, 0, 0], ["Mg", "4i", 0, 0.5, 0.2836], ["Zn", "1d", 0.5, 0.5, 0.5], ["Ga", "1c", 0.5, 0.5, 0]], "relaxed_in": "r²SCAN", "starting_structure": "a calculated one from the Alexandria database"}, "ground_state": {"method": "r²SCAN", "program": "dft", "energy_above_hull_meV_per_atom": 101, "magnetic_order": "none"}, "notes_on_the_results": {"notes": ["The free electrons' plasma energy is 7.28 eV (7.1 across c and 7.6 along c). With the transitions between bands, the lowest plasmon lies at 11.69 eV, where the mean ε₁ rises through zero and ε₂, with the free electrons' part, is 0.13.", "Up to 8 eV, the mean ε₂ of the transitions between bands has a local peak of 40 at 1.4 eV. It is already over 1 at 0.3 eV, the lowest energy that is looked at, so no onset is given. A clear window, in which it stays under 1 just above the plasmon, is looked for only where the plasmon lies under 5 eV.", "At 633 nm, depending on the polarisation, it reflects 81% across c and 83% along c, a contrast of 2 points.", "The absorption of a small sphere of it in water has no strong, clear peak between 0.5 and 5 eV, but rises to 200 μm² per μm³ by 5 eV. The sphere's plasmon needs ε₁ near −3.5 and a small ε₂."]}, "run_times": {"this_property": ["r²SCAN single point with independent-particle optics (7 atoms, 384 k-points, 192-point k-mesh for the optics, 83 bands, k·p interpolation between the k-points): 67 s on 4 vCPUs (Intel Xeon)."]}}